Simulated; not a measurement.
{"formula": "K2UW2O10", "space_group": "Pnma", "property": "orbital make-up of the electronic states", "method": {"name": "r²SCAN, with Löwdin's projections of the states", "program": "our DFT code", "known_error": "In our tests on 61 crystals, our DFT code and VASP agreed within 0.05 eV on a centre and 1 point on a share nine times in ten, but another choice of orbitals often changes a share by 10 to 60% of itself, and typically moves a centre by 0.1 eV, or by 0.3 for an early metal's d and 0.7 for a metal's p."}, "notes": ["Our DFT code projects the states on free atoms' orbitals, made orthogonal by Löwdin's method, and our own script averages over energy, so counts and shares are approximate.", "A shell's centre is the mean energy of the middle 80% of its filled states, over all its element's atoms, and its marks are the means around their 10% and 90% points. Its count includes its share of the bonds, so a formally empty shell has one too.", "What a shell has below the lowest energy that is counted, as in the 2s bands of N, O and F, is left out, so its count can be short.", "Energies are from the valence-band top, and states are counted down to −12 eV, or −17 for K 3p. A shell may have gaps between its marks, so its centre is a mean and needn't be a level. Weight in a distant band can pull a mark far out, and the centre too.", "In reality the 5f states of U are much changed by spin–orbit coupling and by correlation, which are left out, so their figures are only a rough guide.", "The shares of the highest filled and the lowest empty state are means over any states that are degenerate with them. Those within 0.3 eV can differ, since a flatter band nearby can outweigh that state.", "The rest of the states lies in shells that aren't named, such as most elements' outer s, or in no orbital, as between the atoms. Most metals' empty p shells aren't projected on, so their neighbours' counts and shares take in part of that weight.", "The d shell of U is wide enough to take in part of the neighbours' states, so its weight in the filled states can be too high.", "These states are calculated without spin–orbit coupling, which would split W 5d.", "The remaining notes are on the crystal's structure and ground state.", "Where empty 5f levels set the gap, that in r²SCAN can be far narrower than a hybrid functional's, and we haven't tested it against measurement.", "With spin–orbit coupling a gap in r²SCAN is usually too narrow, so it needn't be nearer the real one than the gap without."], "caution": "The crystal's structure or ground state is in some doubt; see the notes after the results.", "structure": {"cell": {"a": 14.103, "b": 7.577, "c": 8.622}, "sites": [["K", "4c", 0.1949, 0.25, 0.1519], ["K", "4c", 0.2821, 0.25, 0.6706], ["U", "4c", 0.4957, 0.25, 0.0261], ["W", "8d", 0.0734, 0.502, 0.855], ["O", "4c", 0.0809, 0.25, 0.8676], ["O", "4c", 0.1223, 0.25, 0.4423], ["O", "4c", 0.3693, 0.25, 0.9894], ["O", "4c", 0.4635, 0.25, 0.3124], ["O", "8d", 0.0161, 0.0281, 0.651], ["O", "8d", 0.0769, 0.534, 0.0655], ["O", "8d", 0.1926, 0.5307, 0.8099]], "relaxed_in": "r²SCAN", "starting_structure": "a measured one from the Crystallography Open Database"}, "values": {"filled_shells": {"K 3p": {"electrons_per_atom": 6.0, "centre_eV": -11.21, "lower_mark_eV": -11.4, "upper_mark_eV": -11.0}, "U 6d": {"electrons_per_atom": 1.6, "centre_eV": -3.21, "lower_mark_eV": -4.8, "upper_mark_eV": -2.1}, "U 5f": {"electrons_per_atom": 2.6, "centre_eV": -1.73, "lower_mark_eV": -3.3, "upper_mark_eV": -0.4}, "W 5d": {"electrons_per_atom": 3.1, "centre_eV": -4.16, "lower_mark_eV": -5.6, "upper_mark_eV": -2.5}, "O 2p": {"electrons_per_atom": 4.7, "centre_eV": -2.36, "lower_mark_eV": -4.8, "upper_mark_eV": -0.7}}, "shares_within_0.3_eV_of_the_valence_band_top_percent": {"O 2p": 71, "U 5f": 20, "W 5d": 1, "the rest": 8}, "shares_within_0.3_eV_of_the_conduction_band_bottom_percent": {"U 5f": 93, "O 2p": 3, "W 5d": 3, "the rest": 1}, "shares_of_the_highest_filled_state_percent": {"O 2p": 69, "U 5f": 22, "the rest": 9}, "shares_of_the_lowest_empty_state_percent": {"U 5f": 77, "W 5d": 14, "O 2p": 8, "the rest": 1}}, "ground_state": {"method": "r²SCAN", "program": "our DFT code", "energy_above_hull_meV_per_atom": 0, "magnetic_order": "none"}, "notes_on_the_results": {"notes": ["The highest energy at which K 3p holds most of the states is −10.84 eV, and the next band begins 4.20 eV above that.", "The remaining notes are on the crystal's structure and ground state.", "The ground state's band edges weren't searched for again with spin–orbit coupling, so its gap with that may be too wide."]}, "run_times": {"this_property": ["Our DFT code, r²SCAN single point with density of states (60 atoms, 36 k-points, 224-point k-mesh for the density of states): 7.9 min on 16 vCPUs (Intel Xeon)."]}}